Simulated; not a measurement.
{"formula": "SrPd2In2", "space_group": "I4/mmm", "property": "electric field gradients and quadrupole couplings", "method": {"name": "r²SCAN", "program": "our DFT code", "known_error": "In our tests on 74 crystals, 83 quadrupole couplings of various elements lay typically 10% from the measured ones, and within 25% four times in five, though small ones can be far off."}, "notes": ["The gradients are for atoms at rest. Vzz is the tensor's principal value of largest size. A coupling is the size of eQVzz/h, for the isotope's tabulated quadrupole moment Q (Stone, IAEA, INDC(NDS)-0833, 2021). A site's number counts its element's sites in the structure's order.", "Spin–orbit coupling is left out, which can move the gradients at and beside In. In our tests it moved some heavy elements' by next to nothing, and Bi's in Bi₂Se₃ by over half."], "caution": "Some of these results are doubtful; see the notes after them.", "values": {"sites": {"Sr": {"Vzz_1e21_V_per_m2": 0.49, "asymmetry": 0.0, "isotope": "87Sr", "quadrupole_coupling_size_MHz": 3.62, "highest_NQR_line_MHz": 0.603}, "Pd1": {"Vzz_1e21_V_per_m2": 7.94, "asymmetry": 0.0, "isotope": "105Pd", "quadrupole_coupling_size_MHz": 127, "highest_NQR_line_MHz": 38.0}, "Pd2": {"Vzz_1e21_V_per_m2": -4.57, "asymmetry": 0.0, "isotope": "105Pd", "quadrupole_coupling_size_MHz": 72.9, "highest_NQR_line_MHz": 21.9}, "In1": {"Vzz_1e21_V_per_m2": 14.7, "asymmetry": 0.66, "Vzz_axis": "at right angles to c", "isotope": "115In", "quadrupole_coupling_size_MHz": 274, "highest_NQR_line_MHz": 44.0}, "In2": {"Vzz_1e21_V_per_m2": -7.68, "asymmetry": 0.0, "Vzz_axis": "along c (towards a neighbouring Pd)", "isotope": "115In", "quadrupole_coupling_size_MHz": 143, "highest_NQR_line_MHz": 23.9}}}, "structure": {"cell": {"a": 4.692, "c": 21.404}, "sites": [["Sr", "4e", 0, 0, 0.1319], ["Pd", "4d", 0, 0.5, 0.25], ["Pd", "4e", 0, 0, 0.4332], ["In", "4c", 0, 0.5, 0], ["In", "4e", 0, 0, 0.3097]], "relaxed_in": "r²SCAN", "starting_structure": "a calculated one from the Alexandria database"}, "ground_state": {"method": "r²SCAN", "program": "our DFT code", "energy_above_hull_meV_per_atom": 37, "magnetic_order": "none"}, "notes_on_the_results": {"notes": ["By Löwdin's projections, In1's p orbital along the axis of Vzz holds 0.61 electrons, and the two across it 0.75 each on average; In2's p orbital along the axis of Vzz holds 0.79 electrons, and the two across it 0.69 each on average. These counts move charge from anions to cations, so they compare only between sites with like neighbours, and to about 0.03 electron. In our tests an imbalance of under 0.2 electron followed the gradient poorly.", "The gradient at Pd1 and Pd2 is what is left of large parts that cancel. In our repeats of gradients over 0.3 × 10²¹ V/m² that passed our other checks, our DFT code's and VASP's sizes differed by over a quarter at 3 of 36 sites of Pd and 12 of 55 of Pt.", "At Sr, Pd1 and Pd2, a coarser mesh of k-points may change the gradient by up to a quarter, or by 0.04 × 10²¹ V/m² where it is small.", "The remaining notes are on the crystal's structure and ground state.", "Another structure of this formula, one from Alexandria in space group P4/nmm, lies 13 meV per atom below the crystal."]}, "run_times": {"this_property": ["Our DFT code, r²SCAN single point with electric field gradients, 2 runs (10 atoms): 13 s (800 k-points) and 22 s (1,944 k-points) on 16 vCPUs (Intel Xeon).", "Our DFT code, r²SCAN single point (10 atoms, 512 k-points): 63 s on 4 vCPUs (Intel Xeon).", "Together these used 14 vCPU-minutes."]}}